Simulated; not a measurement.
{"formula": "Cs5AgBr4", "space_group": "I4/mmm", "property": "Bader charges", "method": {"name": "r²SCAN+rVV10, with Bader's analysis of the density", "program": "our DFT code", "known_error": "In our tests on over 100 crystals, our DFT code's and VASP's mean charges of an element differed by 0.01 e in the median, and by about 0.3 e at most, in perchlorates, where our DFT code's match a calculation with all the electrons."}, "notes": ["Sites are numbered by element in the order of the structure's list, and are given only where an element's atoms differ by 0.05 e or more.", "A Bader charge is not an oxidation state: in a salt it's usually smaller, and in an alloy it also counts how the atoms share the space.", "Our own script averages the atoms' charges, and gives any maximum of the density on a bond between two like atoms of a non-metal or metalloid to those atoms.", "The remaining notes are on the crystal's structure and ground state.", "r²SCAN+rVV10 puts Cu's and Ag's filled d levels too high, so such a compound's gap is typically 1 to 2 eV too narrow, and can close."], "structure": {"cell": {"a": 5.13, "c": 36.317}, "sites": [["Cs", "2a", 0, 0, 0], ["Cs", "4e", 0, 0, 0.2], ["Cs", "4e", 0, 0, 0.3984], ["Ag", "2b", 0, 0, 0.5], ["Br", "4e", 0, 0, 0.1003], ["Br", "4e", 0, 0, 0.2993]], "relaxed_in": "r²SCAN+rVV10", "starting_structure": "a calculated one from the Alexandria database"}, "values": {"mean_charges_e": {"Cs": 0.81, "Ag": -0.7, "Br": -0.84}, "charges_of_unlike_sites_e": {"Cs1": 0.75, "Cs2": 0.84, "Cs3": 0.82}, "mean_basin_volumes_Å3": {"Cs": 41.8, "Ag": 53.3, "Br": 49.2}}, "ground_state": {"method": "r²SCAN+rVV10", "program": "our DFT code", "energy_above_hull_meV_per_atom": 84, "magnetic_order": "none"}, "notes_on_the_results": {"notes": ["The basins leave out 4% of the cell, where the density is under 0.001 electrons per bohr³."]}, "run_times": {"this_property": ["Our DFT code, r²SCAN+rVV10 single point with Bader charges (10 atoms, 81 k-points): 39 s on 4 vCPUs (Intel Xeon)."]}}